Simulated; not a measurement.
{"film": "amorphous In–Al–Zn oxide (In:Al:Zn = 3:1:2)", "defect": "one added H", "series": "Added H atoms in amorphous In–Al–Zn oxide (In:Al:Zn = 3:1:2), from site to site", "method": "Plane-wave PAW DFT in our DFT code, at the one k-point (¼, ¼, ¼) and at the film's own fixed lattice. r²SCAN found the structures, with the middle of a smooth cutoff at 330 eV in the searches and then at 540 eV. HSE06, DD-PBE0 and HISS are single points at those structures, at 510 eV. DD-PBE0 has 1/ε∞ = 0.274 of exact exchange, by the film's calculated ε∞, and HISS is a double range-separated hybrid. An even number of electrons was relaxed without spin, and then tested for a lower magnetic state in r²SCAN, but in the hybrids only at saddles with a narrow gap. \"HSE06, relaxed\" is no single point, but has each structure converged again in HSE06. At each charge DFT relaxed starting structures about the site, and for a full shell that stayed there a learned potential proposed more. The lowest form at the site was taken, which needn't be the lowest in the cell. Where hops were searched, it then settled, step by step, into any lower minimum that it reaches with its electrons kept, either over less than 0.2 eV or, if that minimum is no hop away, by a way no higher than its lowest hop. Values are for the settled form unless they say otherwise. H was searched throughout one sphere, of radius 3.5 Å about an O, so its forms lie at different places. At +1 it's a hydroxyl. At −1 it was searched as H⁻ on metal, and separately as a hydroxyl beside two electrons that metals trap within 4.2 Å of the H, and a level takes the lower of those in each method unless it says otherwise. That second search mostly began by drawing two metals together as the O between them made way, or by making room for a lone pair on any Sn, Sb or Ge. It had no learned potential, hops or settling, so how fast its form arises is unknown, and charge 0 wasn't started from it. A formation energy has the Fermi level at the conduction edge, counts O from ½O₂ and H from ½H₂ at rest, and has Kumagai and Oba's correction for a charge's images. A level (q/q′) is the Fermi level at which those charges tie. Levels are counted from the same method's conduction edge in the perfect cell, with its atoms at rest, so a negative one is in the gap and a positive one in the band. That edge is at Γ, from a 2×2×2 mesh. Electrons that spread over more than a quarter of the atoms are the band's, and give no value. Atoms' shares and charges, lengths and harmonic wavenumbers are r²SCAN's. A free energy adds the ideal gas and three modes for each atom that comes or goes, and no other change in the film's vibrations or edges. To see whether the glass itself had relaxed, each full shell's form was undone, with any missing O put back in the best of up to 25 holes. A form one hop away wasn't, and may include such a gain. It's the end of one of the lowest few hops, and others may end lower. A metal counts as bonded to O and to H within 2.65 and 2.45 Å for In, 2.35 and 2.2 Å for Al and 2.5 and 2.25 Å for Zn. A bond to O is broken or made if it passes that by 0.15 Å on both sides. Coordinates are in Å from the O, the vacant site, the H or the middle of two H.", "film's_making": "The film is modelled by 6 cubic and periodic cells of 154 atoms, with no surface and no hydrogen of their own. They're fully oxidised (In at +3, Al at +3, Zn at +2), so no cation dopes them, and they have no carriers. A learned potential cooled each from a melt, at 30 K/ps from 1,900 to 700 K, at no pressure. Its cations began mixed at random, and cells so small can't show whether they would separate. r²SCAN relaxed the cells to zero pressure, though a cube keeps a shear stress, mostly of 1 to 2 GPa, and aged them: it put a vacancy (neutral, and +2) or a proton at each O, or a hydride beside each metal atom, relaxed, undid that and relaxed again, and kept forms that were over 0.04 eV lower with no O–O or metal–metal bond. A wider search can still find lower ones. A sputtered or ALD film isn't made so, and its structure may differ.", "known_errors": "A random sample of defects was repeated, across some tens of amorphous oxides of In or Sn with various other cations. At the same structures, 34 r²SCAN levels differed in VASP by 0.03 eV, and 70 formation energies by 0.05 (root mean squares; 2 and 4% of the gap). From each method's conduction edge, 136 levels lay on average 0.53 eV higher in r²SCAN than in the RPA with G₀W₀'s edge, and 0.38 higher in HSE06 (20 and 14% of G₀W₀'s gap). DD-PBE0's and HISS's differed from the RPA's by 2 and 4% of it (root mean squares), though their gaps are 19 and 23% wider. None of those was a one-electron level, or that of a hydroxyl's own search. At 16 sites in ten oxides with other cations than In, Ga and Zn, about 50% more starts were added to r²SCAN's search for a hydroxyl at −1. Fourteen kept their energy within 0.05 eV. One came out 0.09 eV higher, and one 0.74 lower, which lowers its level by about a third of r²SCAN's gap. The following tests are of the same methods in amorphous In–Ga–Zn oxides. At 34 sites r²SCAN's search was repeated with twice the effort and another seed. Of their 60 forms, 49 kept their energy within 0.05 eV. Seven came out lower, by up to 0.4 eV (about 30% of r²SCAN's gap), and four higher, by up to 0.75. Forms in five compositions were relaxed again in cells eight times as large, in r²SCAN at the lower cutoff and with no new search. Some bare vacancies then gave their electrons to the band, and fell by 0.4 to 1.5 eV (30% of r²SCAN's gap or more), so the small cell can hold forms that a film wouldn't. They were all three neutral ones whose filled level lay within 0.3 eV of the conduction edge, three of 13 from there to 0.7, and seven of nine at +1 within 0.6, but none of 13 deeper forms. With electrons kept at the defect, 39 levels moved by 0.05 eV (root mean square; 4% of that gap), and 81 formation energies by 0.06, but 20 others, in which more than five atoms move over 0.5 Å, by 0.18 (15%). Those tests were made before the hydroxyl was searched at −1. With about twice the starts its energy stayed within 0.05 eV at 17 of 24 sites, fell at six, by up to 0.3 eV (about 25% of r²SCAN's gap), and rose at one, by 0.4. A site then also starts from the whole cell's other minima, which lowered about one in eight, by a median of 0.3 eV and up to 1.2. Others may be missed by as much. In cells eight times as large, 20 forms with two electrons trapped beside one H were relaxed again too. Five of the nine whose filled level lay over r²SCAN's conduction edge or within 0.3 eV of it gave them to the band, but none of 11 deeper ones. With their electrons kept, their levels moved by 0.05 eV (root mean square; 3% of r²SCAN's gap). With the hydroxyl, 13 r²SCAN levels differed in VASP by 0.02 eV (2% of the gap), and 11 lay on average 0.57 eV over the RPA's, HSE06's 0.36 over, DD-PBE0's 0.04 under and HISS's 0.06 over (19, 12, 1 and 2% of G₀W₀'s gap). The correction for images puts its whole charge at the H, which by a model of two point charges lowers its level by about 0.02 eV.", "lab_check": "Nothing that this method gives for defects in this film has been checked against measurements. Against six measured amorphous oxides with Sn or Mg, HSE06's gaps were on average 31% too narrow, and HISS's and DD-PBE0's 12 and 15% off (root mean squares). What follows is of the same method in oxides of In, Ga and Zn alone. We found no measured thermodynamic level or formation energy of this defect in an amorphous film, so those and their trends with composition are unchecked. r²SCAN and HSE06 make H a shallow donor in crystalline ZnO, In₂O₃ and β-Ga₂O₃, as H or muonium is observed to be, while DD-PBE0 and HISS put its (+1/−1) level 0.3 eV under β-Ga₂O₃'s conduction edge. In dense amorphous InGaZnO₄ each method makes the lowest H⁺ stabler than the lowest H⁻ up to the conduction edge, in all eight cells, and in HSE06 no neutral atom was stable at any of 58 sites, as measured carriers and muons imply. A hydroxyl beside two trapped electrons, which was searched after that check, is stabler than the cell's lowest H⁺ at the edge in one of them in DD-PBE0 and HISS, and in none in r²SCAN or HSE06. With no bar set, H⁻'s filled level there (at the 50 or so sites where it stood out from the valence band) was on average 27% shallower in HSE06 than a measured state that grows with H but may be OH's, and 3 to 6% deeper in HISS and DD-PBE0. Five of hydrogen's harmonic wavenumbers in crystalline ZnO and In₂O₃ were 5.3% from measured ones in r²SCAN (root mean square, with the stretches' anharmonicity taken out), which just misses our bar of 5%. HSE06's gap of amorphous InGaZnO₄ is 21% under measured ones, and DD-PBE0's and HISS's are 8 to 9% over.", "cell": {"atoms": "In33 Al11 Zn22 O88", "side_Å": 12.57, "film's_density_g/cm³": 5.88}, "site": "cell 3, site 69, an O that was chosen at random, apart from its cell's others", "cell's_gap_eV": {"r²SCAN": 1.38, "HSE06": 2.44, "DD-PBE0": 3.37, "HISS": 3.37, "HSE06, relaxed": 2.5}, "calculated_static_permittivity_in_the_correction": 13.8, "charges": [{"charge": "+1", "starting_structures": "54, of which 15 went to another place or bonding", "hydrogen_is": "a hydroxyl", "hydrogen": [{"nearest_O_Å": 0.979, "next_O_Å": 2.03, "between_those_O_Å": 3.01, "nearest_O's_metals": "Zn at 1.99 Å (4 O), In at 2.12 Å (5 O)", "Bader_charge_e": 0.61}], "from_the_chosen_site_Å": 3.0, "film's_change": {"furthest_move": "O by 1.61 Å", "move_over_0.5_Å": "9 O, 6 Zn and 3 In", "bonds_broken": "1 In–O, 1 Al–O and 7 Zn–O", "bonds_made": "4 In–O and 4 Zn–O"}, "atoms_within_3.5_Å_xyz": "H 0.00 0.00 0.00; O -0.57 0.24 -0.76; O 1.25 -0.34 1.56; Zn 0.15 0.11 -2.60; In -2.28 -1.01 -0.87; O -0.77 1.38 2.22; Al 0.32 0.24 2.97; O -0.76 -2.61 -1.27; Zn 0.22 2.87 1.49; Zn 2.75 0.98 1.46; O 3.05 0.59 -1.07; O 2.04 2.67 0.70; In 1.97 2.47 -1.40; In 1.35 -2.86 -1.47", "H's_wavenumbers_cm⁻¹": [3473, 1012, 748], "formation_energy_eV": {"r²SCAN": -1.37, "HSE06": -1.2, "DD-PBE0": -0.8, "HISS": -0.82, "HSE06, relaxed": -1.17}, "of_which_the_images'_correction_in_r²SCAN_eV": 0.11}, {"charge": "0", "searched_without": "any start from the hydroxyl beside trapped electrons, which with one electron may be a form too, and the lowest", "starting_structures": "2, of which 2 gave electrons to the conduction band", "no_form": "r²SCAN found none here, and the hybrids weren't tried."}, {"charge": "−1", "searched_as": "H⁻ on metal", "starting_structures": "45, of which 8 went to another place or bonding and 7 gave electrons to the conduction band", "hydrogen_is": "H on metal", "hydrogen": [{"nearest_O_Å": 2.586, "its_metals": "In at 1.74 Å (4 O)", "Bader_charge_e": -0.34}], "from_the_chosen_site_Å": 2.71, "film's_change": {"furthest_move": "In by 0.31 Å"}, "atoms_within_3.5_Å_xyz": "H 0.00 0.00 0.00; In -1.22 -0.56 -1.10; O 2.09 0.04 1.52; O -0.79 0.98 -2.51; O 0.07 1.82 2.14; O -2.57 -0.94 0.70; O 0.02 -2.37 -1.65; Al 1.10 0.61 2.86", "H's_wavenumbers_cm⁻¹": [1739, 558, 469], "highest_filled_Kohn–Sham_level_with_over_8%_on_H,_where_near_or_over_the_valence_edge_eV": {"r²SCAN": -0.85, "HSE06": -1.67, "DD-PBE0": -2.56, "HISS": -2.42, "HSE06, relaxed": -1.71}, "formation_energy_eV": {"r²SCAN": 1.22, "HSE06": 1.13, "DD-PBE0": 0.73, "HISS": 0.78, "HSE06, relaxed": 1.08}, "of_which_the_images'_correction_in_r²SCAN_eV": 0.11, "to_add_for_a_free_energy_eV": {"for its H, against 0.05 bar of H₂": {"100 °C": 0.28, "250 °C": 0.39}}}, {"charge": "−1", "searched_as": "a hydroxyl beside two trapped electrons", "starting_structures": "92, of which 44 gave electrons to the conduction band, 16 went to another place or bonding and 2 trapped their charge elsewhere in the film", "hydrogen_is": "a hydroxyl", "hydrogen": [{"nearest_O_Å": 0.994, "next_O_Å": 1.67, "between_those_O_Å": 2.64, "nearest_O's_metals": "Zn at 2.20 Å (5 O), In at 2.21 Å (5 O), In at 2.32 Å (5 O)", "Bader_charge_e": 0.63}], "trapped_electrons": {"of_the_highest_filled_level": "In with 3 O has 26% (and gains 0.75 e), In with 5 O has 10% (and gains 0.30 e)", "closest_of_those_metals": "In–In at 2.97 Å, against 3.46 in the perfect film"}, "from_the_chosen_site_Å": 2.97, "film's_change": {"furthest_move": "O by 2.73 Å", "move_over_0.5_Å": "2 O and 1 Zn", "bonds_broken": "4 In–O, 1 Al–O and 2 Zn–O", "bonds_made": "2 In–O, 1 Al–O and 1 Zn–O"}, "atoms_within_3.5_Å_xyz": "H 0.00 0.00 0.00; O -0.37 -0.32 -0.86; O 0.73 0.13 1.50; In 0.49 -2.30 -1.34; Zn 2.13 1.50 1.15; O 2.51 1.15 -0.95; In -2.66 -0.70 -1.03; Al -0.32 0.63 2.85; Zn -0.69 0.54 -2.87; O -1.41 1.76 2.08; In 2.12 -1.48 1.72; O 1.09 -2.95 0.57; O -1.61 -2.47 -1.51; O -2.38 1.06 -2.06", "H's_wavenumbers_cm⁻¹": [3126, 1024, 900], "trapped_electrons'_Kohn–Sham_level_eV": {"r²SCAN": -0.2, "HSE06": -0.7, "DD-PBE0": -1.51, "HISS": -1.14}, "formation_energy_eV": {"r²SCAN": 0.8, "HSE06": 0.67, "DD-PBE0": 0.33, "HISS": 0.6}, "of_which_the_images'_correction_in_r²SCAN_eV": 0.08, "to_add_for_a_free_energy_eV": {"for its H, against 0.05 bar of H₂": {"100 °C": 0.43}}, "relaxed_at_+1,_in_r²SCAN_at_the_lower_cutoff": {"over_the_form_given_at_+1_eV": 1.61, "film's_furthest_atom_from_its_first_place_Å": 2.72}}], "level_(+1/−1)_from_the_conduction_edge_eV": {"r²SCAN": 1.08, "HSE06": 0.93, "DD-PBE0": 0.56, "HISS": 0.71}, "that_level_with_each_form_at_−1_eV": {"searched as H⁻ on metal": {"r²SCAN": 1.3, "HSE06": 1.16, "DD-PBE0": 0.76, "HISS": 0.8, "HSE06, relaxed": 1.13}, "searched as a hydroxyl beside two trapped electrons": {"r²SCAN": 1.08, "HSE06": 0.93, "DD-PBE0": 0.56, "HISS": 0.71}}, "stable_charge_at_the_conduction_edge,_before_any_hop": {"r²SCAN": "+1", "HSE06": "+1", "DD-PBE0": "+1", "HISS": "+1"}, "those_methods_agree_on_it": true, "notes": ["At charge +1, the film doesn't go back once the defect is undone, but in r²SCAN stays 0.43 eV over where it began.", "In the second form at −1, in r²SCAN, the highest filled level lies over the conduction edge or within 0.3 eV of it, so in a larger cell the band may take its electrons.", "In the second form at −1, relaxing in HSE06 led to another structure, with a move of 0.6 Å, so that has no value.", "In the second form at −1, a start whose charge was trapped further off, and so doesn't count as this defect's, lay 0.1 eV lower in the search.", "In the second form at −1, the film doesn't go back once the defect is undone, but in r²SCAN stays 2.30 eV over where it began."], "note_on_the_runs": "A run of rough relaxations has up to four, with the time of all and the steps of the longest.", "run_times": ["rough r²SCAN relaxations of a search, in our DFT code, 59 runs (154 to 155 atoms): 43 to 2,681 s each on 4 vCPUs (AMD EPYC, Intel Xeon).", "relaxations with a learned potential, and not DFT, 2 runs (155 atoms): 6 to 8 s each on one shared H100.", "r²SCAN relaxation and single point, in our DFT code, 6 runs (154 to 155 atoms): 131 to 509 s each on 8 vCPUs (AMD EPYC, Intel Xeon).", "single points in HSE06, DD-PBE0, HISS, with the search for lower states, in our DFT code, 4 runs (154 to 155 atoms): 45 to 68 s each on one H100.", "HSE06 relaxation and single point, in our DFT code, 4 runs (154 to 155 atoms): 20 to 33 s each on one H100.", "r²SCAN force constants by finite differences, in our DFT code, 3 runs (155 atoms): 183 to 584 s each on 8 vCPUs (AMD EPYC, Intel Xeon).", "the molecule H₂ in each method, in our DFT code (2 atoms): 158 s on 8 vCPUs (AMD EPYC).", "single points in r²SCAN, HSE06, DD-PBE0, HISS, with the search for lower states, in our DFT code (154 atoms): 174 s on one H100.", "single points in HSE06, with the search for lower states, in our DFT code (154 atoms): 46 s on one H100."]}